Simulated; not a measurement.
{"conductor": "Ir (fcc)", "boundary": "Σ9 (114)[1-10] symmetric tilt boundary", "disorientation_deg": 38.9, "guest": "Cl", "series": ["The resistance that guests add to the Σ9 (114)[1-10] symmetric tilt boundary of Ir (fcc)", "The resistance that Cl adds to conductors' grain boundaries"], "method": "Landauer transmission at zero bias between two semi-infinite perfect crystals, from plane-wave PAW DFT in our DFT code, in r²SCAN, PBEsol, LAK (the meta-GGA of Lebeda, Aschebrock and Kümmel) and PBEsol+SOC (with spin–orbit coupling), all on one structure. The junction's potential comes from a slab of 117 atoms, with about 15 Å or more of each crystal, k-points that span 38 Å or more, a Gaussian smearing of 0.1 eV and no search for lower electronic states. Each crystal's potential comes from a bulk run of its own. The plane waves fade out smoothly around 570 eV in r²SCAN, 390 eV in PBEsol, 570 eV in LAK and 390 eV in PBEsol+SOC. The conductance per area, G, is averaged over the electrons' energies at 300 K, with the atoms at rest, and is summed over 518 inequivalent k-points in r²SCAN, which the program refined. With G₁ and G₂ the perfect crystals' ballistic conductances, the specific resistance is 1/G − (1/G₁ + 1/G₂)/2, a formula that takes the arriving electrons' directions to be randomised. 1 fΩ m² is 10⁻¹⁵ Ω m². Those sizes and methods are of the cell with 3.19 guests per nm². The clean boundary has the same cutoffs, in its own repeat.", "structure_found_by": "The clean boundary is flat, ordered and at 0 K. 18,417 trials on interatomic potentials, ranked by the learned potential PET-MAD, proposed its forms. r²SCAN relaxed the best in a periodic bicrystal, whose boundaries are about 12 Å apart, and this is the lowest that ended soundly, or the simplest that ties with it. It was then set between two perfect crystals at r²SCAN's lattice, which were held at the offset of that bicrystal's grains, and r²SCAN relaxed the 23 Å between them again, in a slab with about 7 Å or more of each. At 0.8 guests per nm², a learned potential proposed the guest's sites, r²SCAN relaxed 8 of them, and the lowest sound one was taken. Each denser cell starts from that site in a smaller repeat, with no new search, so it needn't be the lowest form at its coverage, and whether it would form wasn't calculated. Every cell was relaxed as a bicrystal with guests at one of its two boundaries, whose grains could part and slide, and then between perfect crystals as the clean one was. The guests are an ordered array, and not a random one. The dilute guest had no moment over 0.1 μB, so no cell has spin.", "tests": "On 15 ordered grain boundaries in 11 conductors, 25 Å of each crystal in the slab changed the resistance by at most 0.5%. Relaxing a region about 10 Å thicker around each of those boundaries changed its resistance by at most 2%. As a second code, SIESTA with TBtrans repeated 200 of our smaller ordered boundaries in PBEsol, on the same structures and by the same formula. Of those, 95 had a guest, and 183 were drawn at random. It gave no result on 2 more. Our DFT code's whole resistance differed from SIESTA's by a median 1.3%, and by at most 20%. In seven null tests, in which the guest was the host's own atom in a shaken supercell, the resistance came within 1.5% of the clean boundary's, and our margin for a real change is twice that. Without the refined run, what the guests add in the main method moved by a median 0.2% of the clean boundary's resistance, and by at most 3%, in 51 cells of 19 cases. A null test at copper's coherent twin was then 3.6% off, so without that run the margin is 7% at a boundary that reflects under a tenth.", "lab_check": "We found no usable measurement of what a known amount of an impurity adds to a boundary's resistance. On elemental metals' clean boundaries this method missed its lab check, as in earlier studies, since real polycrystals resisted up to several times as much.", "doubts": ["Some of these results are doubtful; see the notes after them."], "the_dilute_site": {"about": "In r²SCAN, PBEsol and RPBE, on r²SCAN's structures, scaled to each method's lattice, at a fixed length and at 0 K. A negative energy favours the boundary over the guest's lowest site in the bulk. In 20 tests, twice the area moved such an energy by about 0.04 eV on average (3 to 6% of the mean size), and by 0.2 eV at most. The lab check above isn't of these energies.", "sort": "in place of Ir", "distance_from_the_boundary's_plane_A": 1.54, "segregation_energy_eV": {"r²SCAN": -2.15, "PBEsol": -2.08, "RPBE": -2.0}}, "by_coverage": [{"guests_per_nm2": 0.8, "guests'_spacing_along_their_rows_and_between_those_A": [10.9, 11.5], "doubts": ["Some of these results are doubtful; see the notes after them."], "results": {"r²SCAN": {"specific_resistance_fOhm_m2": 0.574, "conductance_per_fOhm_m2": 0.9404, "perfect_crystal's_ballistic_conductance_per_fOhm_m2": 2.04, "percent_of_channels_reflected": 54.0, "program's_estimate_of_the_k_sum's_error_in_the_conductance_percent": 0.7}, "PBEsol": {"specific_resistance_fOhm_m2": 0.567, "conductance_per_fOhm_m2": 0.9499, "perfect_crystal's_ballistic_conductance_per_fOhm_m2": 2.06, "percent_of_channels_reflected": 53.9, "program's_estimate_of_the_k_sum's_error_in_the_conductance_percent": 0.7}, "LAK": {"specific_resistance_fOhm_m2": 0.595, "conductance_per_fOhm_m2": 0.9163, "perfect_crystal's_ballistic_conductance_per_fOhm_m2": 2.01, "percent_of_channels_reflected": 54.5, "program's_estimate_of_the_k_sum's_error_in_the_conductance_percent": 0.6}, "PBEsol+SOC": {"no_result": "It ran out of memory."}}, "clean_boundary's_specific_resistance_fOhm_m2": {"r²SCAN": 0.55, "PBEsol": 0.543, "LAK": 0.57, "PBEsol+SOC": 0.584}, "added_resistance_fOhm_m2": {"r²SCAN": 0.024, "PBEsol": 0.024, "LAK": 0.025}, "added_as_percent_of_the_clean": {"r²SCAN": 4, "PBEsol": 4, "LAK": 4}, "agreement": "All 3 methods with a value have it raise the resistance, by 4%.", "in_r²SCAN": {"guest's_neighbours_within_1.25_times_its_shortest_bonds_A": {"Ir": [2.4, 2.44, 2.49, 2.95, 2.99, 3.01, 3.02]}, "widening_over_the_clean_boundary_A": 0.02, "grains'_slide_from_the_start_A": 0.01, "largest_change_in_a_distance_under_3.5_A_from_the_start_A": 0.04, "guest's_Bader_charge_e": -0.33}, "notes_on_the_results": {"doubts": ["In r²SCAN and PBEsol and LAK this cell or the clean one lacks the second, refined self-consistent run, so their difference is less sure."]}}, {"guests_per_nm2": 3.19, "guests'_spacing_along_their_rows_and_between_those_A": [2.7, 11.5], "doubts": ["Some of these results are doubtful; see the notes after them."], "results": {"r²SCAN": {"specific_resistance_fOhm_m2": 0.726, "conductance_per_fOhm_m2": 0.8239, "perfect_crystal's_ballistic_conductance_per_fOhm_m2": 2.05, "percent_of_channels_reflected": 59.8, "program's_estimate_of_the_k_sum's_error_in_the_conductance_percent": 0.7}, "PBEsol": {"specific_resistance_fOhm_m2": 0.718, "conductance_per_fOhm_m2": 0.8319, "perfect_crystal's_ballistic_conductance_per_fOhm_m2": 2.06, "percent_of_channels_reflected": 59.7, "program's_estimate_of_the_k_sum's_error_in_the_conductance_percent": 0.7}, "LAK": {"specific_resistance_fOhm_m2": 0.755, "conductance_per_fOhm_m2": 0.8001, "perfect_crystal's_ballistic_conductance_per_fOhm_m2": 2.02, "percent_of_channels_reflected": 60.4, "program's_estimate_of_the_k_sum's_error_in_the_conductance_percent": 0.7}, "PBEsol+SOC": {"specific_resistance_fOhm_m2": 0.772, "conductance_per_fOhm_m2": 0.7783, "perfect_crystal's_ballistic_conductance_per_fOhm_m2": 1.95, "percent_of_channels_reflected": 60.1, "program's_estimate_of_the_k_sum's_error_in_the_conductance_percent": 0.7}}, "clean_boundary's_specific_resistance_fOhm_m2": {"r²SCAN": 0.55, "PBEsol": 0.543, "LAK": 0.57, "PBEsol+SOC": 0.584}, "added_resistance_fOhm_m2": {"r²SCAN": 0.176, "PBEsol": 0.175, "LAK": 0.185, "PBEsol+SOC": 0.187}, "added_as_percent_of_the_clean": {"r²SCAN": 32, "PBEsol": 32, "LAK": 33, "PBEsol+SOC": 32}, "agreement": "All 4 methods with a value have it raise the resistance, by 32% to 33%.", "in_r²SCAN": {"guest's_neighbours_within_1.25_times_its_shortest_bonds_A": {"Ir": [2.36, 2.39], "Cl": [2.72, 2.72]}, "widening_over_the_clean_boundary_A": 0.1, "grains'_slide_from_the_start_A": 0.09, "largest_change_in_a_distance_under_3.5_A_from_the_start_A": 0.31, "guest's_Bader_charge_e": -0.31}, "notes_on_the_results": {"doubts": ["In r²SCAN and PBEsol and LAK and PBEsol+SOC this cell or the clean one lacks the second, refined self-consistent run, so their difference is less sure."]}}], "the_boundary": {"about": "In r²SCAN, for the clean boundary in the periodic bicrystal. A bond joins atoms within 3.28 Å. An atom is disturbed if its neighbours lie, as a root mean square, over a tenth of the shortest bond from their places in either grain.", "lattice_constants_A": [3.845, 3.845, 3.845], "energy_J_m2": 1.63, "excess_volume_A3_per_A2": 0.31, "repeat's_area_A2": 31.4, "the_boundary's_plane_is": "no mirror or glide plane", "disturbed_atoms_per_nm2": 38.3, "net_bonds_missing_per_nm2": 19.1, "shortest_distances_A": {"bicrystal": {"Ir–Ir": 2.56}, "bulk": {"Ir–Ir": 2.72}}}, "structure_at_3.19_guests_per_nm2": {"guest's_place_among_the_atoms_between_counted_from_0": 22, "repeat_in_the_plane_A": [[2.7188, 0.0, 0.0], [0.0, 11.5349, 0.0]], "lower_crystal": {"fills_the_heights_below_A": 0.015, "vectors_A": [[-2.7188, 0.0, 0.0], [0.0, -11.5349, 0.0], [1.3594, -4.4858, 0.4531]], "atoms_A": [["Ir", 2.046, 1.339, 5.679]]}, "atoms_between_A": [["Ir", 2.046, 9.028, 0.251], ["Ir", 0.687, 4.546, 0.695], ["Ir", 2.046, 0.047, 1.141], ["Ir", 0.687, 7.111, 1.612], ["Ir", 2.046, 2.616, 2.037], ["Ir", 0.687, 9.672, 2.536], ["Ir", 2.046, 5.186, 2.953], ["Ir", 0.687, 0.695, 3.386], ["Ir", 2.046, 7.758, 3.898], ["Ir", 0.687, 3.252, 4.285], ["Ir", 2.046, 10.301, 4.796], ["Ir", 0.687, 5.83, 5.212], ["Ir", 2.046, 1.286, 5.658], ["Ir", 0.687, 8.409, 6.196], ["Ir", 2.046, 3.919, 6.51], ["Ir", 0.687, 10.934, 7.067], ["Ir", 2.046, 6.481, 7.518], ["Ir", 0.687, 1.979, 7.794], ["Ir", 2.046, 9.024, 8.538], ["Ir", 0.687, 4.508, 8.693], ["Ir", 0.687, 7.004, 9.796], ["Ir", 2.046, 2.621, 10.016], ["Cl", 2.046, 0.271, 10.188], ["Ir", 0.687, 9.174, 11.139], ["Ir", 0.687, 4.779, 11.243], ["Ir", 2.046, 6.939, 12.236], ["Ir", 0.687, 2.224, 12.269], ["Ir", 2.046, 11.143, 12.48], ["Ir", 2.046, 4.256, 13.431], ["Ir", 0.687, 8.876, 13.768], ["Ir", 2.046, 1.665, 14.383], ["Ir", 0.687, 6.254, 14.62], ["Ir", 2.046, 10.715, 15.146], ["Ir", 0.687, 3.643, 15.664], ["Ir", 2.046, 8.143, 16.018], ["Ir", 0.687, 1.064, 16.592], ["Ir", 2.046, 5.578, 16.937], ["Ir", 0.687, 10.047, 17.423], ["Ir", 2.046, 3.003, 17.916], ["Ir", 0.687, 7.495, 18.3], ["Ir", 2.046, 0.43, 18.823], ["Ir", 0.687, 4.936, 19.22], ["Ir", 2.046, 9.407, 19.679], ["Ir", 0.687, 2.36, 20.165], ["Ir", 2.046, 6.848, 20.582], ["Ir", 0.687, 11.323, 21.062], ["Ir", 2.046, 4.288, 21.498], ["Ir", 0.687, 8.762, 21.952], ["Ir", 2.046, 1.714, 22.414], ["Ir", 0.687, 6.204, 22.852], ["Ir", 2.046, 10.683, 23.317]], "upper_crystal": {"fills_the_heights_above_A": 23.54, "vectors_A": [[2.7188, 0.0, 0.0], [0.0, 11.5349, 0.0], [-1.3594, 4.4858, 0.4531]], "atoms_A": [["Ir", 0.687, 10.043, 17.423]]}}, "notes_on_the_results": {"doubts": ["Few or none of the search's random starts led straight to this form, so a lower one may well exist."]}, "run_times": ["r²SCAN relaxation between two leads, in our DFT code (81 atoms): 20 s on one H200.", "r²SCAN relaxation of a bicrystal and its third vector, in our DFT code, 2 runs (200 atoms): 287 to 504 s each on 32 vCPUs (AMD EPYC).", "r²SCAN relaxation between two leads, in our DFT code, in which at least one calculation stopped for want of memory: 1,156 s on 32 vCPUs (Intel Xeon).", "r²SCAN relaxation between two leads, in our DFT code (324 atoms): 96 s on one H100.", "r²SCAN transmission in our DFT code (468 atoms): 4,132 s on one H100.", "PBEsol transmission in our DFT code (468 atoms): 1,214 s on one H100.", "LAK transmission in our DFT code (468 atoms): 4,089 s on one H100.", "transmission in our DFT code, with no result as it ran out of memory, 3 runs: 48 to 50 s each on one H100.", "PBEsol+SOC transmission in our DFT code, in which at least one calculation stopped for want of memory, 3 runs: 6 to 9 s each on 32 vCPUs (AMD EPYC, Intel Xeon).", "r²SCAN transmission in our DFT code, 2 runs (117 atoms): 1,799 to 1,862 s each on 32 vCPUs (Intel Xeon).", "PBEsol transmission in our DFT code, 2 runs (117 atoms): 1,131 to 2,060 s each on 32 vCPUs (AMD EPYC 9755).", "LAK transmission in our DFT code, 2 runs (117 atoms): 1,402 to 3,127 s each on 32 vCPUs (AMD EPYC 9755, Intel Xeon).", "PBEsol+SOC transmission in our DFT code, 2 runs (117 atoms): 259 to 475 s each on one H100.", "r²SCAN relaxation of a bicrystal and its third vector, in our DFT code, 2 runs (50 atoms): 148 to 220 s each on 16 vCPUs (Intel Xeon).", "r²SCAN relaxation between two leads, in our DFT code (81 atoms): 410 s on 32 vCPUs (Intel Xeon)."]}